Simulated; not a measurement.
{"formula": "SrAgIn5", "space_group": "P4/mmm", "property": "relaxed structure and formation energy", "method": {"name": "r²SCAN", "program": "dft", "known_error": "On alloys and other crystals with few anions or none in our tests, it missed measured formation enthalpies by 0.05 eV per atom and volumes by 1.5% on average. Its competing phases and elements may have used any of our builds. Put on one zero, their energies agreed within 0.13 meV per atom in nine of ten, but about one magnetic run in fifty ended in another state."}, "notes": ["A learned potential took the relaxation's first steps, and DFT finished it. No distortion of lower symmetry was looked for, except any that an order of spins or orbitals brings, so the crystal may be unstable against one.", "The hull is built from a list of measured and predicted phases of these elements, in the same method. Most of those were relaxed by a learned potential and then loosely by DFT, which in a few left the potential's cell as it was.", "In our tests the cohesive energies of 22 transition metals missed by 0.4 eV per atom on average, and a compound carries its elements' errors in proportion.", "The states at the Fermi level are averaged over about 0.1 eV.", "A label such as In1 counts that element's sites, in the structure's order.", "The formation energy is relative to fcc Sr (ferromagnetic in r²SCAN, unlike the real metal; the moments lower that metal by about 8 meV per Sr atom), fcc Ag and tetragonal In.", "Our list of phases has no other structure of this formula, so none was compared."], "values": {"formation_energy_eV_per_atom": -0.254, "energy_above_hull_meV_per_atom": 60, "cohesive_energy_eV_per_atom": 2.63, "band_gap_eV": 0.0, "states_at_fermi_level_per_eV_per_atom": 0.45, "unenhanced_sommerfeld_coefficient_mJ_per_K2_per_mol_of_atoms": 1.06, "density_g_per_cm3": 6.95, "volume_Å3_per_atom": 26.26, "magnetic_order": "none", "dimensions_of_bonding": 3, "is_polar": false, "nearest_neighbours_Å": {"Ag–In": 2.9, "In–In": 3.09, "Sr–In": 3.34}, "neighbours": {"Sr": "12 In (8 at 3.34 and 4 at 3.47 Å)", "Ag": "8 In at 2.90 Å [cube]", "In1": "8 In at 3.34 Å and 4 Sr at 3.47 Å [cuboctahedron]", "In2": "2 Ag at 2.90 Å, 7 In (1 at 3.09, 2 at 3.34 and 4 at 3.47 Å) and 2 Sr at 3.34 Å"}, "shortest_distances_of_other_pairs_Å": {"Sr–Ag": 3.82}, "lowest_mixture_of_other_formulas": [{"formula": "Sr2AgIn12", "space_group": "P4/nbm", "share_of_atoms": 0.649, "formation_energy_eV_per_atom": -0.295, "structure_is_from": "Alexandria"}, {"formula": "SrAgIn3", "space_group": "I4mm", "share_of_atoms": 0.238, "formation_energy_eV_per_atom": -0.415, "structure_is_by_analogy": true}, {"formula": "SrAg6In6", "space_group": "Immm", "share_of_atoms": 0.113, "formation_energy_eV_per_atom": -0.208, "structure_is_from": "Alexandria"}], "energy_above_that_mixture_meV_per_atom": 60}, "structure": {"cell": {"a": 4.906, "c": 7.637}, "sites": [["Sr", "1a", 0, 0, 0], ["Ag", "1b", 0, 0, 0.5], ["In", "1c", 0.5, 0.5, 0], ["In", "4i", 0, 0.5, 0.2977]], "relaxed_in": "r²SCAN", "before_relaxation": {"source": "a calculated one from the Alexandria database", "space_group": "P4/mmm", "cell": {"a": 4.958, "c": 7.699}, "sites": [["Sr", "1a", 0, 0, 0], ["Ag", "1b", 0, 0, 0.5], ["In", "1c", 0.5, 0.5, 0], ["In", "4i", 0, 0.5, 0.2957]]}}, "notes_on_the_results": {"notes": ["No moments survive from a start with parallel spins."]}, "run_times": {"relaxation_and_ground_state": ["The learned potential PET-MAD, first guess at the structure, which DFT may not use (7 atoms): 10 s on 4 vCPUs (AMD EPYC).", "r²SCAN single point, 4 runs (7 atoms): from 7 s (245 k-points, light settings) to 13 s (490 k-points) on 4 vCPUs (AMD EPYC), summing to 40 s.", "r²SCAN relaxation (7 atoms, 216 k-points, 5 steps): 14 s on 4 vCPUs (AMD EPYC).", "r²SCAN relaxation (7 atoms, 490 k-points, 5 steps): 9 s on 16 vCPUs (AMD EPYC).", "r²SCAN single point with band energies (7 atoms, 256 k-points, bands at 148 k-points): 18 s on 4 vCPUs (AMD EPYC).", "Together these used 7.9 vCPU-minutes."]}}